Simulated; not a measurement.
{"formula": "ScNi6Si4", "space_group": "P-6m2", "property": "optical response and colour of a metal", "method": {"name": "r²SCAN", "program": "dft", "known_error": "In our tests on 21 metals, its reflectance near 633 nm missed the measured one by 4 percentage points in the median, but by 19 to 28 in copper, TiN and AuAl₂, and in an earlier test by 38 in VN."}, "notes": ["The spectrum is that of independent particles, without local fields or spin–orbit coupling. The free electrons' damping isn't calculated, but taken as 0.1 eV. The transitions between bands are smeared by 0.1 eV, and their lifetimes, which would smooth peaks and dips, are left out.", "A reflectance is a flat surface's at normal incidence, and the colour is that of its mirror reflection in daylight. They and ε are means over polarisations. The film is free-standing and has that mean ε, and the sunlight is AM1.5G. The sphere is far smaller than the wavelength, and a value for a range is a mean over photon energy.", "The lowest plasmon is taken as the first energy at which ε₁ rises through zero with an ε₂ under 2, or under 5 if that zero is sharp. The strongest peak of energy loss can lie far higher. Over 8 eV ε₁ often grazes zero, so the plasmon can be many eV wide, and another zero could have counted. Its energy hasn't been tested against measurement."], "structure": {"cell": {"a": 6.535, "c": 3.578}, "sites": [["Sc", "1a", 0, 0, 0], ["Ni", "3j", 0.5348, 0.4652, 0], ["Ni", "3k", 0.2025, 0.7975, 0.5], ["Si", "1c", "1/3", "2/3", 0], ["Si", "3k", 0.8078, 0.1922, 0.5]], "relaxed_in": "r²SCAN", "starting_structure": "a calculated one from the Alexandria database"}, "values": {"unscreened_plasma_energy_of_free_electrons_eV": 3.15, "least_unscreened_plasma_energy_over_polarisations_eV": 2.91, "polarisation_of_plasmon_and_onset": "along c", "lowest_plasmon_eV": 19.1, "interband_onset_eV": null, "reflectance_percent": {"450 nm": 44, "550 nm": 49, "633 nm": 50, "650 nm": 50}, "permittivity_at_633_nm": {"ε1": 3.3, "ε2": 19}, "interband_ε2": {"0.5 eV": 61, "0.75 eV": 46, "1 eV": 28, "1.25 eV": 22, "1.5 eV": 19, "2 eV": 19, "3 eV": 12, "5 eV": 9.4}, "colour_CIELAB": {"L*": 75, "a*": 0, "b*": 5, "C*": 5}, "sunlight_absorbed_by_an_opaque_piece_percent": 47, "daylight_through_a_10_nm_film_percent": 27, "width_of_hyperbolic_range_eV": 0.0, "absorption_of_a_small_sphere_in_water_um2_per_um3": {"400 to 700 nm": 15, "700 to 1350 nm": 6.4}, "mean_interband_ε2_from_800_to_2500_nm": 33}, "ground_state": {"method": "r²SCAN", "program": "dft", "energy_above_hull_meV_per_atom": 0, "magnetic_order": "none"}, "notes_on_the_results": {"notes": ["The free electrons' plasma energy is 3.15 eV (2.9 across c and 3.6 along c). The plasmon is given for light polarised along c, where the crystal conducts best. That polarisation's ε₁ first rises through zero at 1.15 eV, but with an ε₂ of 15 that is too damped to count as a plasmon. The lowest zero that is sharp, or has little loss, is the plasmon at 19.10 eV.", "For light polarised along c, the ε₂ of the transitions between bands is already over 1 at 0.3 eV, the lowest energy that is looked at, so no onset is given. A clear window, in which it stays under 1 just above the plasmon, is looked for only where the plasmon lies under 5 eV.", "The absorption of a small sphere of it in water has no strong, clear peak between 0.5 and 5 eV, but rises to 47 μm² per μm³ by 5 eV. The sphere's plasmon needs ε₁ near −3.5 and a small ε₂.", "From 3.57 eV to 4.06 eV, ε₁ is negative for one polarisation and positive for another, and that is the widest of several such stretches. But to count as hyperbolic it has to be larger in size than ε₂ in both, and no such range is 0.05 eV wide. Within that stretch it comes nearest at 3.92 eV, where ε is 2.0 + 12i across c and −1.0 + 11i along c."]}, "run_times": {"this_property": ["r²SCAN single point with independent-particle optics (11 atoms, 588 k-points, 149 bands, k·p interpolation between the k-points): 87 s on 4 vCPUs (AMD EPYC)."]}}